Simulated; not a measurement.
{"formula": "BaAg2ZrF8", "space_group": "P2/m", "property": "large polarons", "method": {"name": "r²SCAN, by Fröhlich's model and Feynman's solution of it, from the band masses, the Born charges and the vibrations at Γ", "program": "dft", "known_error": "In our tests on six simple semiconductors and halides, the electrons' coupling lay within 20% of the value that follows from measurements in five (listed by Devreese, arXiv:cond-mat/0004497) and was half of it in CuCl (whose measured phonon we took from memory), and holes, edges of d or f bands and compounds of Pb, Bi or Po weren't tested."}, "notes": ["Masses are in electron masses, at the polar phonons' energy from each band edge, and α is the Fröhlich coupling. The model leaves out short-range forces, which can trap a carrier whatever its α.", "Here k is in the reciprocal vectors of the cell that is given.", "The remaining notes are on the crystal's structure and ground state.", "r²SCAN puts Cu's and Ag's filled d levels too high, so such a compound's gap is typically 1 to 2 eV too narrow, and can close."], "caution": "Some of these results are doubtful; see the notes after them.", "values": {"electron_frohlich_coupling": null, "electron_polaron_binding_meV": null, "electron_polaron_mass_m_e": null, "hole_frohlich_coupling": null, "hole_polaron_binding_meV": null, "hole_polaron_mass_m_e": null, "mean_longitudinal_polar_phonon_meV": null}, "structure": {"cell": {"a": 4.416, "b": 7.892, "c": 5.602, "beta": 95.54}, "sites": [["Ag", "2i", 0, 0.247, 0], ["Ba", "1g", 0.5, 0, 0.5], ["Zr", "1h", 0.5, 0.5, 0.5], ["F", "2m", 0.0205, 0, 0.7549], ["F", "2n", 0.1058, 0.5, 0.284], ["F", "4o", 0.399, 0.3045, 0.7149]], "relaxed_in": "r²SCAN", "starting_structure": "a calculated one from the Alexandria database"}, "ground_state": {"method": "r²SCAN", "program": "dft", "energy_above_hull_meV_per_atom": 98, "magnetic_order": "none"}, "notes_on_the_results": {"notes": ["A vibration at Γ is imaginary, at 104i cm⁻¹, so the crystal would distort. That vibration's kinetic energy is 77% F and 22% Zr.", "ε∞ is 2.54. What follows is for the undistorted crystal, and leaves out any vibration that stays imaginary with the long wave's own field. By the others, 1/ε∞ − 1/ε₀, as a mean over directions, is 0.293. The longitudinal polar modes that screen most lie between 9 and 69 meV. One mean stands for them only roughly. Of all this, only ε∞ counts as a value.", "Electrons, at Γ: the conductivity mass is 0.62, and α uses ⟨√m⟩² = 0.62. Summed over the polar modes, α is 4.83, and with a mean phonon of 35 meV the length √(ħ/2mω) is 13.2 Å. The polaron is bound by 182 meV, and its mass is 2.2. None of these numbers for the electrons counts as a value, since the crystal would distort.", "Holes, at the zone-boundary point k = (0.5, 0, 0): the conductivity mass is 5.7, and α uses ⟨√m⟩² = 8.4. Summed over the polar modes, α is 18.95, and with a mean phonon of 34 meV the length √(ħ/2mω) is 3.7 Å. The polaron is bound by 1370 meV, and its mass is 67000. With the band's anisotropy, the coupling is taken to add to the polaron's mass as α = 28.20 would in a round band. By direction and band, the masses run from about 2.6 to 190 or more, so one mass stands for them only roughly. The polaron's binding and mass are unsure, since so strongly coupled a carrier may well trap itself and hop, which a large polaron's model doesn't describe. None of these numbers for the holes counts as a value, since the crystal would distort."]}, "run_times": {"this_property": ["r²SCAN DFPT Γ-point phonons, permittivity and Born charges with their ground state (12 atoms, 84 k-points, further k-points of its own for the field's response): 1.7 min on 16 vCPUs (Intel Xeon).", "r²SCAN single point with band energies, 2 runs (12 atoms, 48 k-points, bands at 105 k-points): 7 to 8 s each on 16 vCPUs (Intel Xeon).", "Together these used 31 vCPU-minutes."]}}